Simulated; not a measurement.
{"formula": "BeSiAsP", "space_group": "Cc", "property": "point defect", "of": {"defect": "Al on Si's site"}, "method": {"name": "HSE06 supercell at one k-point, with the atoms held where r²SCAN left them after a search in PBEsol, and corrected for its size", "program": "VASP 6.6.1, with our DFT code for the band gap and the permittivities, and pydefect 0.10.1 for the correction", "known_error": "Only two deep acceptors' levels were checked, which were 0.06 and 0.13 eV deeper than measured."}, "notes": ["Charges from +1 to −1 were calculated, in a supercell of 48 atoms whose images lie 9.8 Å apart. There, at one mean-value k-point, away from Γ, VASP relaxed six defect structures with PBEsol, and then, with r²SCAN, the best at each charge that the defect held. A relaxation stops, often at its first step in the second functional, once it is predicted to gain under 4 meV more in the first or 8 meV in the second, and that gain is counted. One that runs out of steps may have up to 50 meV left. The size correction (after Kumagai and Oba) uses a static permittivity of 10.1 to 10.5 by axis.", "Only the nearest neighbours are listed, so longer bonds may be left out.", "A shallow level's depth isn't the hybrid's own, since the model takes its mass and permittivity from the study in r²SCAN.", "The remaining notes are on the crystal's structure and ground state.", "The gap in r²SCAN is typically 20 to 30% too narrow, by our tests."], "caution": "Some of these results are doubtful; see the notes after them.", "structure": {"cell": {"a": 7.39, "b": 7.39, "c": 6.372, "beta": 125.22}, "sites": [["Be", "4a", 0, 0.133, 0], ["Si", "4a", 0.0134, 0.3807, 0.4999], ["As", "4a", 0.1241, 0.1164, 0.7501], ["P", "4a", 0.1392, 0.3685, 0.2499]], "relaxed_in": "r²SCAN", "starting_structure": "a calculated one from the Open Quantum Materials Database"}, "values": {"host_band_gap_eV": 1.71, "stable_charges": [0, -1], "transition_levels": [{"charges": "0/-1", "above_valence_band_eV": 0.05, "below_conduction_band_eV": 1.66, "kind": "shallow acceptor"}]}, "ground_state": {"method": "r²SCAN", "program": "our DFT code", "energy_above_hull_meV_per_atom": 4, "magnetic_order": "none"}, "notes_on_the_results": {"notes": ["VASP then ran HSE06 on two of the defect's structures and on the perfect cell, with the atoms held. Those are the states that were stable in r²SCAN or might become so, and the hybrid hasn't tested any other charge. The valence-band top is the perfect cell's highest level, moved by r²SCAN's step from its k-point to the true top, and the gap of 1.7 eV is HSE06's by our DFT code.", "As the Fermi level rises through the gap, the defect's charge goes from 0 to −1. (0/−1) is shallow: no deeper state of its hole was found, and a hydrogen-like model with a calculated band mass of 0.36 free-electron masses binds it by roughly 0.047 eV. No positive state was found to be stable in the gap.", "Counting from the valence-band top, the study from r²SCAN's energies, in the same gap, has (0/−1) shallow, about 0.047 eV from the valence-band top by a hydrogen-like model.", "At a charge of −1, it has 2 P at 2.33 Å and 2 As at 2.41 Å, where Si had 2 P at 2.26 Å and 2 As at 2.35 Å.", "In HSE06 some of the charge is in a band at a charge of 0, so that state is left out.", "These further numbers aren't settled. A state at a charge of 0 isn't counted, since some of the charge is in a band. If it is counted, then by HSE06's own states, at 0 and −1, (0/−1) lies 0.27 eV above the valence-band top. The energy of so spread a hole depends on the cell. At its one k-point, the perfect crystal's highest filled level lies 0.22 eV below the valence-band top, and the hole gains up to 0.15 eV by exchange with itself."]}, "run_times": {"this_property": ["Our DFT code, r²SCAN single point (8 atoms, 75 k-points): 9 s on 4 vCPUs (AMD EPYC).", "Our DFT code, HSE06 single point with band energies, 2 runs (8 atoms, 5×5×5 k-mesh): 47 s (bands at 1 k-point) and 58 s (bands at 2 k-points) on 16 vCPUs (AMD EPYC).", "Our DFT code, r²SCAN single point with band energies (8 atoms, 128 k-points, bands at 4 k-points): 12 s on 4 vCPUs (AMD EPYC).", "Our DFT code, r²SCAN DFPT Γ-point phonons, permittivity and Born charges with their ground state (8 atoms, 147 k-points, 686-point k-mesh for the density and further k-points of its own for the field's response): 75 s on 16 vCPUs (AMD EPYC).", "pydefect, finite-size charge corrections, 6 runs: 2 to 3 s each on 4 vCPUs, summing to 13 s.", "Its runs, timed or not, include those on the perfect crystal, and the semilocal search for the defect's structures."]}}